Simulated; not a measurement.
{"formula": "Li3Mn3VS8", "space_group": "R-3m", "property": "magnetic ground state among collinear orders", "method": {"name": "r²SCAN", "program": "dft", "known_error": "On metals of V to Ni other than oxides and halides in our tests, it told rightly whether a magnet has a net moment or is an antiferromagnet in 82 of 96, made strong magnets' net moments 14% too large on average, and gave moments to 13 of 22 that have no magnetic order. Its competing phases and elements may have used any of our builds. Put on one zero, their energies agreed within 0.13 meV per atom in nine of ten, but about one magnetic run in fifty ended in another state."}, "notes": ["The moments are spins alone, and a site's is that within a sphere whose radius is about 0.4 of its atom's shortest bond.", "A label such as S1 counts that element's sites, in the structure's order.", "The polarisation is averaged over about 0.1 eV.", "Without a U, r²SCAN can turn an insulating sulfide or selenide with moments into a metal, as r²SCAN did GaV₄S₈ in our tests, though most such metals had no gap in HSE06 either.", "r²SCAN can give a metal moments that are too large, or that the real one lacks, and can choose the wrong order."], "caution": "Some of these results are doubtful; see the notes after them.", "structure": {"cell": {"a": 6.996, "c": 18.093}, "sites": [["Li", "9d", 0.5, 0, 0.5], ["Mn", "9e", 0.5, 0, 0], ["V", "3a", 0, 0, 0], ["S", "6c", 0, 0, 0.2553], ["S", "18h", 0.1672, 0.8328, 0.5934]], "relaxed_in": "r²SCAN", "starting_structure": "a calculated one from the Alexandria database"}, "values": {"magnetic_order": "ferromagnetic", "kind_of_order_is_decided_in_this_method": true, "net_moment_μB_per_formula_unit": 13.0, "magnetisation_T": 0.59, "site_moments_μB": {"Mn": 3.68, "V": 1.53, "S1": -0.04, "S2": -0.08}, "spin_polarisation_at_fermi_level_percent": 100, "whole_band_gap_of_the_insulating_spin_eV": 1.33, "list_of_orders": [{"order": "parallel spins", "energy_meV_per_magnetic_atom": 0}, {"order": "spins opposed in none of the Mn–Mn pairs at 3.50 Å, none of the Mn–V pairs at 3.50 Å and half of the Mn–Mn pairs at 6.36 Å", "energy_meV_per_magnetic_atom": 12.3}, {"order": "spins opposed in none of the Mn–Mn pairs at 3.50 Å, none of the Mn–V pairs at 3.50 Å and all of the Mn–Mn pairs at 6.36 Å", "energy_meV_per_magnetic_atom": 25}]}, "ground_state": {"method": "r²SCAN", "program": "dft", "energy_above_hull_meV_per_atom": 33}, "notes_on_the_results": {"notes": ["By their coarse meshes of k-points, the list's energies can be several meV off.", "This is the lowest state found from 11 collinear starts. The list's distances and energies, per Mn or V atom, are from rougher runs with fewer k-points, on the structure relaxed from parallel spins. With the two compared states relaxed and with the full k-points, the best other state of short period (spins opposed in 2/3 of the Mn–Mn pairs at 3.50 Å, 1/3 of Mn–V at 3.50 Å and 2/3 of Mn–Mn at 6.36 Å) lies 17.9 meV per Mn or V atom higher. An order that turns over less often, as with two layers up and two down, or unevenly, as with one spin in four, lies closer to parallel spins, at +11.3 meV per Mn or V atom with the full k-points, but isn't counted as the best other state. The list leaves out further states, from +27 up.", "The best other state, which lay at +27 meV per Mn or V atom in the rougher runs, has relaxed into a structure that differs from the ground state's by a strain of up to 1.5% and shifts of up to 0.05 Å. A start with parallel spins that is relaxed from there reaches no clearly lower form.", "The V ions lie on a symmetry axis and, by a rough count from the net moment, may have their d level partly filled, and no run started from a Jahn–Teller distortion that alternates from ion to ion. So r²SCAN could have missed a gap that needs such a distortion, or an order of the orbitals or charges.", "It is a half-metal, with its gap in the minority spin."]}}